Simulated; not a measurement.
{"formula": "CoPt3", "space_group": "Pm-3m", "property": "dilute substitutional solute", "of": {"solute": "Mo"}, "method": {"name": "r²SCAN supercell, relaxed in a fixed cell and corrected for its strain", "program": "dft", "known_error": "In pure non-magnetic metals, plain r²SCAN missed 22 measured heats of solution by 0.13 eV on average and up to 0.5, 32 changes of volume by 0.6 Å³ and up to 3.8, with transition metals' the worst, and 18 bindings with a vacancy by 0.07 eV and up to 0.2, and all three heats at saturation were 0.3 to 0.7 eV too high; no compound was checked; no magnet was checked in this functional."}, "notes": ["One atom of Mo took the place of one of Co or Pt in a ferromagnetic supercell of 48 atoms that repeats every 9.5 Å, and the atoms were relaxed in the fixed cell. Each of two unlike sites was calculated.", "The values leave out spin–orbit coupling.", "The remaining notes are on the crystal's structure and ground state.", "r²SCAN can give a metal moments that are too large, or that the real one lacks, and can choose the wrong order."], "values": {"replaces": "Co", "heat_of_solution_from_its_element_eV": -1.18, "chemical_potential_of_the_replaced_atom_for_that_heat_from_its_element_eV": -0.44, "heat_of_solution_at_saturation_eV": 0.07, "change_of_volume_Å3_per_solute_atom": 3.4, "solute_moment_μB": 0.1}, "structure": {"cell": {"a": 3.871}, "sites": [["Co", "1a", 0, 0, 0], ["Pt", "3c", 0, 0.5, 0.5]], "relaxed_in": "r²SCAN", "starting_structure": "a measured one from the Crystallography Open Database"}, "ground_state": {"method": "r²SCAN", "program": "dft", "energy_above_hull_meV_per_atom": 0, "magnetic_order": "ferromagnetic"}, "notes_on_the_results": {"notes": ["Its heat of solution on Co is −1.18 eV, counted from bcc Mo (space group Im-3m), so dissolving it gives off heat. That is for the growth of the host that favours the solute most, with a chemical potential, counted from the element at 0 K, of −0.44 eV for Co, in equilibrium with solid Co₂Pt₇ (structure by analogy). The heat would be −0.20 eV on Pt, in the growth that favours each. So those differences needn't be site preferences. The Mo prefers the site of Co to that of Pt by 1.03 eV where the host is grown poorest in Co, and the site of Co to that of Pt by 0.84 eV where it is poorest in Pt. At saturation the heat on Co is 0.07 eV, with chemical potentials, counted from the elements at 0 K, of −1.11 eV for Mo and −0.30 eV for Co, in equilibrium with solid CoPt₂ from Alexandria and solid MoPt₈ from Alexandria. That heat depends on how stable solid CoPt₂ and solid MoPt₈ really are, for which only a predicted structure was used. The higher the heat at saturation, the less dissolves.", "With the Mo on Co, relaxing moves the nearest atoms: 12 Pt by under 0.01 Å. The Mo stays on the site, and as nearest neighbours has 12 Pt at 2.74 Å. By the cell's stress and the host's bulk modulus, each atom of Mo would swell the crystal by 3.4 Å³, or 23% of a mean atom's volume. The Mo has a moment of 0.14 μB, along the host's. It changes the crystal's net moment by −2.27 μB.", "On Pt the Mo would change the volume by −0.4 Å³, has a moment of 0.81 μB against the host's, and has 8 Pt at 2.70 Å and 4 Co at 2.74 Å.", "No site between the atoms was calculated. Each cell was relaxed again after the Mo had been pushed 0.3 Å off its place, so that no symmetry could hold it. That gained no more than 0.02 eV. A lower form may still have been missed. Zero-point motion and the entropy of vibrations are left out."]}, "run_times": {"this_property": ["Choice of a supercell: 3 s on 16 vCPUs (AMD EPYC).", "r²SCAN single point (4 atoms, 2,592 k-points, spin-polarised): 38 s on 4 vCPUs (AMD EPYC).", "r²SCAN single point, 2 runs (4 atoms, 2,592 k-points, spin-polarised): 53 to 72 s each on 4 vCPUs (AMD EPYC).", "r²SCAN single point, 6 runs (48 atoms, spin-polarised): from 53 s (3×3×3 k-mesh) to 11 min (6×6×6 k-mesh) on 16 vCPUs (AMD EPYC), summing to 21 min.", "r²SCAN relaxation in a fixed cell, 6 runs (48 atoms, 3×3×3 k-mesh, spin-polarised): from 77 s (4 steps) to 4.2 min (5 steps) on 16 vCPUs (AMD EPYC), summing to 15 min.", "Together these used 9.8 vCPU-hours.", "Its runs, timed or not, include those on the perfect crystal, but not any shared ones behind its elements' energies and its competing phases."]}}